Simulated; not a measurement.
{"material": "amorphous Al₄₃Y₃₈Hf₁₉ oxide", "family": "amorphous high-κ oxides", "design": {"base": "Al", "second": "Hf", "second_percent": 19, "third": "Y", "third_percent": 38, "fourth": null, "fourth_percent": 0, "nitrogen": 0}, "nominal_atomic_percent": {"Al": 16.57, "Hf": 7.32, "O": 61.46, "Y": 14.64}, "method": "One cell of this glass, which learned potentials quenched from the melt and DFT then relaxed. One cell's values scatter about the glass's. Springs kept the hot anions from pairing. So fast a quench leaves more disorder than a real glass has, and the composition may really crystallise or unmix. VASP then calculated the cells in r²SCAN+rVV10 at one k-point, without spin. A cell counts as relaxed if no force is over 0.15 eV/Å. A learned potential proposes how the ions follow a strain or a field, and directions in which it slides are pinned. That can leave one cell's modulus a fifth too high. The moduli are Voigt's averages, an upper bound. Neighbours are counted within 1.32 times the cation's usual distance to its three nearest anions, and their means are over the cations. The mean bond length averages each kind of bond's median. The formation energy is from the elements' crystals and molecules, whose runs had their own cutoff and k-meshes, with no correction. The electrons' responses are plain r²SCAN's. The spectrum is of independent electrons on a finer mesh, with the empty bands raised by HSE06's shift. Tauc's line is fitted where α is 30,000 to 200,000 per cm, and no gap is given where it ends well below the cells' lowest transitions. The index is at 633 nm, from ε∞ in a finite field, with that spectrum's dispersion.", "check_against_measurements": {"summary": "Against measurements on dense films and bulk glasses of oxides and oxynitrides, this method's mean error, and its root-mean-square error in a change, were: density 1% low and 5% (45 cases); Young's modulus 18% low and 21% (29 cases); index 1% high and 3% (34 cases); dielectric constant κ 3% low and 37% (76 cases); Tauc gap 13% low and 23% (31 cases, and 1 with no value). Over amorphous materials of all sorts, they were 1% high and 2% for 50 bond lengths, and 1% high and 13% for 53 coordination numbers. No formation energy or thermal conductivity was compared.", "properties": {"density": {"bar": "met", "least_change_taken_as_resolved": "12%"}, "Young's modulus": {"bar": "missed, with an error in a change of 21% (23% among films), against a bar of 11% and 64% for predicting no change", "least_change_taken_as_resolved": "26%"}, "refractive index": {"bar": "missed, with an error in a change of 4.1% among films, against a bar of 3.5% and 19% for predicting no change", "least_change_taken_as_resolved": "7%"}, "dielectric constant κ": {"bar": "missed, with an error in a change of 37% (45% among films), against a bar of 15% and 90% for predicting no change", "least_change_taken_as_resolved": "57%"}, "Tauc gap": {"bar": "missed, with an error in a change of 23%, against a bar of 9% and 39% for predicting no change", "least_change_taken_as_resolved": "26%"}, "mean bond length": {"bar": "missed, with an error in a change of 2.7% among films, against a bar of 2% and 22% for predicting no change", "least_change_taken_as_resolved": "4%"}, "mean coordination number": {"bar": "missed, with an error in a change of 13% (15% among films), against a bar of 10% and 69% for predicting no change", "least_change_taken_as_resolved": "17%"}}}, "atoms_in_the_cell": {"Al": 17, "Hf": 7, "O": 62, "Y": 15}, "density_g_per_cm3": 5.305, "youngs_modulus_gpa": 135.571, "mean_coordination": 5.538, "mean_bond_length_angstrom": 2.074, "formation_energy_ev_per_atom": -3.586, "bulk_modulus_gpa": 121.486, "shear_modulus_gpa": 51.587, "failures": [], "structure_from_the_learned_potential": {"cubic_cell_side_angstrom": 10.807, "positions_angstrom": {"Al": [[7.774, 10.761, 6.53], [8.696, 9.864, 9.094], [1.418, 4.263, 10.463], [0.375, 8.214, 6.58], [0.903, 0.126, 9.71], [2.554, 9.472, 2.435], [7.239, 0.148, 2.815], [7.939, 7.613, 6.966], [0.802, 3.181, 7.301], [5.67, 9.464, 5.121], [10.772, 0.645, 7.235], [2.445, 6.782, 4.34], [4.075, 1.116, 3.673], [7.505, 8.1, 10.711], [9.158, 3.011, 3.077], [4.493, 5.187, 9.991], [9.781, 2.474, 9.744]], "Hf": [[3.374, 2.305, 9.208], [3.081, 10.622, 6.925], [5.589, 6.201, 4.932], [6.39, 2.821, 5.133], [1.35, 3.363, 4.388], [6.785, 2.029, 0.727], [6.451, 5.057, 7.824]], "O": [[0.844, 7.439, 8.153], [8.016, 2.357, 10.019], [3.515, 0.156, 2.266], [3.422, 9.45, 8.887], [0.053, 4.818, 7.233], [0.945, 10.174, 2.621], [3.288, 0.471, 5.094], [3.697, 6.418, 8.817], [10.705, 1.277, 10.699], [7.518, 3.486, 7.207], [8.505, 9.589, 10.804], [2.54, 0.955, 10.522], [3.02, 8.127, 3.412], [5.846, 8.062, 4.08], [5.777, 8.622, 10.502], [10.104, 7.449, 2.636], [5.222, 1.579, 10.194], [0.989, 9.914, 6.304], [6.553, 1.15, 6.156], [7.181, 7.574, 1.711], [8.735, 6.746, 10.688], [4.255, 6.044, 0.741], [3.309, 3.895, 10.654], [4.607, 9.332, 6.504], [5.529, 4.426, 5.948], [6.295, 0.136, 1.325], [10.398, 4.076, 10.066], [7.849, 8.353, 8.622], [4.24, 1.299, 7.709], [10.25, 2.214, 8.056], [2.155, 3.85, 6.116], [1.094, 6.03, 10.716], [4.966, 3.829, 8.678], [5.852, 10.76, 3.933], [1.257, 3.678, 1.334], [0.839, 9.417, 10.65], [10.3, 10.343, 8.596], [0.597, 1.933, 5.835], [1.651, 0.857, 8.167], [3.233, 8.765, 0.96], [9.499, 7.949, 6.132], [9.38, 0.295, 6.106], [10.659, 1.979, 3.199], [1.227, 7.099, 5.53], [8.925, 4.308, 1.891], [6.165, 6.91, 6.929], [7.96, 1.75, 2.418], [8.361, 5.941, 7.657], [7.707, 6.15, 4.938], [8.19, 3.211, 4.547], [2.704, 2.431, 3.23], [5.359, 5.608, 3.066], [5.898, 3.707, 1.085], [1.857, 3.619, 8.733], [6.247, 5.768, 9.733], [8.733, 10.035, 3.192], [7.273, 9.185, 5.933], [2.138, 5.273, 3.418], [10.455, 4.4, 4.053], [3.693, 6.411, 5.536], [7.588, 0.106, 8.27], [5.176, 2.526, 3.607]], "Y": [[10.058, 6.024, 9.108], [4.945, 7.637, 1.958], [2.25, 5.786, 7.131], [6.402, 1.903, 8.3], [3.898, 4.212, 2.122], [9.139, 4.743, 5.889], [5.161, 8.187, 8.421], [10.129, 9.193, 1.37], [7.283, 5.423, 1.038], [0.049, 5.461, 2.048], [10.681, 0.169, 4.423], [2.219, 7.823, 10.026], [1.42, 1.525, 1.587], [8.313, 7.896, 3.846], [4.436, 10.443, 0.141]]}}, "structure_relaxed_by_dft": {"cubic_cell_side_angstrom": 10.808, "positions_angstrom": {"Al": [[7.778, 10.749, 6.534], [8.715, 9.851, 9.095], [1.415, 4.263, 10.461], [0.376, 8.223, 6.592], [0.915, 0.128, 9.716], [2.566, 9.485, 2.445], [7.248, 0.157, 2.815], [7.938, 7.605, 6.959], [0.8, 3.181, 7.295], [5.667, 9.477, 5.124], [10.775, 0.651, 7.235], [2.436, 6.785, 4.345], [4.085, 1.118, 3.672], [7.516, 8.091, 10.716], [9.165, 3.021, 3.086], [4.493, 5.183, 9.988], [9.778, 2.476, 9.753]], "Hf": [[3.376, 2.313, 9.204], [3.087, 10.62, 6.93], [5.587, 6.211, 4.926], [6.381, 2.806, 5.148], [1.347, 3.388, 4.369], [6.776, 2.034, 0.735], [6.445, 5.055, 7.818]], "O": [[0.853, 7.446, 8.158], [8.014, 2.364, 10.031], [3.529, 0.163, 2.263], [3.428, 9.456, 8.888], [0.043, 4.818, 7.229], [0.957, 10.186, 2.624], [3.302, 0.456, 5.089], [3.706, 6.413, 8.81], [10.707, 1.278, 10.702], [7.503, 3.471, 7.203], [8.52, 9.578, 10.803], [2.539, 0.959, 10.518], [3.017, 8.123, 3.41], [5.836, 8.073, 4.079], [5.784, 8.612, 10.504], [10.106, 7.454, 2.637], [5.216, 1.588, 10.198], [0.995, 9.921, 6.312], [6.553, 1.132, 6.167], [7.183, 7.583, 1.713], [8.742, 6.727, 10.702], [4.242, 6.053, 0.731], [3.303, 3.899, 10.649], [4.61, 9.329, 6.509], [5.544, 4.434, 5.944], [6.3, 0.135, 1.325], [10.395, 4.082, 10.08], [7.876, 8.334, 8.625], [4.245, 1.296, 7.711], [10.25, 2.215, 8.064], [2.143, 3.855, 6.113], [1.099, 6.034, 10.706], [4.953, 3.83, 8.675], [5.86, 10.772, 3.933], [1.269, 3.685, 1.339], [0.848, 9.418, 10.654], [10.314, 10.344, 8.599], [0.592, 1.94, 5.839], [1.655, 0.86, 8.166], [3.233, 8.775, 0.964], [9.504, 7.954, 6.149], [9.384, 0.292, 6.108], [10.665, 1.987, 3.203], [1.228, 7.11, 5.541], [8.909, 4.303, 1.884], [6.165, 6.912, 6.923], [7.973, 1.755, 2.407], [8.351, 5.928, 7.655], [7.708, 6.165, 4.955], [8.175, 3.194, 4.547], [2.707, 2.426, 3.242], [5.369, 5.61, 3.055], [5.875, 3.715, 1.065], [1.845, 3.621, 8.736], [6.249, 5.761, 9.736], [8.743, 10.043, 3.194], [7.27, 9.175, 5.933], [2.119, 5.272, 3.431], [10.42, 4.387, 4.031], [3.691, 6.401, 5.532], [7.592, 0.083, 8.279], [5.187, 2.529, 3.603]], "Y": [[10.059, 6.034, 9.098], [4.945, 7.646, 1.954], [2.25, 5.786, 7.135], [6.408, 1.89, 8.313], [3.886, 4.221, 2.112], [9.126, 4.724, 5.893], [5.168, 8.183, 8.425], [10.135, 9.209, 1.38], [7.263, 5.422, 1.05], [0.015, 5.465, 2.01], [10.698, 0.174, 4.427], [2.229, 7.82, 10.032], [1.424, 1.525, 1.592], [8.311, 7.906, 3.846], [4.442, 10.446, 0.134]]}}, "run_times": ["melt and quench on the learned potential PET-MAD-S 1.6 (with VASP's single points, to correct its pressure), 6 runs (99 to 101 atoms): 4,429 to 6,813 s each on 4 vCPUs (AMD EPYC, Intel Xeon).", "r²SCAN+rVV10 relaxation in VASP, 6 runs (99 to 101 atoms): 278 to 939 s each on 16 vCPUs (AMD EPYC, Intel Xeon).", "r²SCAN response to a field in VASP, 4 runs (99 to 101 atoms): 1,151 to 2,431 s each on 16 vCPUs (AMD EPYC).", "r²SCAN+rVV10 force constants in VASP, 4 runs (99 to 101 atoms): 497 to 940 s each on 16 vCPUs (AMD EPYC).", "r²SCAN+rVV10 elastic constants in VASP, 6 runs (99 to 101 atoms): 804 to 1,271 s each on 16 vCPUs (AMD EPYC, Intel Xeon).", "HSE06 levels in VASP, 4 runs (99 to 101 atoms): 166 to 231 s each on 16 vCPUs (AMD EPYC, Intel Xeon).", "r²SCAN optical spectrum in VASP, 4 runs (99 to 101 atoms): 773 to 1,086 s each on 16 vCPUs (AMD EPYC)."]}